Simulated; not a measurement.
{"material": "amorphous SiO₂/largely crystalline HfO₂ with an oxide layer of 50% Sc and 50% Tc", "family": "dipole layers between amorphous silica and largely crystalline hafnia", "design": {"dopant": "Sc", "codopant": "Tc", "share": 50}, "added_cations_1e14_per_cm2": {"Sc": 3.63, "Tc": 3.63}, "method": "Learned potentials made this structure. NEP89 quenched the two films, and PET-MAD relaxed them, and then, with every mass set to 25 u, melted the middle of the stack at 5000 K, held it at 3200 K for 4.5 ps, cooled it to 1400 K in 9 ps and then to 100 K, and relaxed it. r²SCAN at 500 eV (PAW, Γ point, dipole correction) then relaxed it for up to 12 steps, towards 0.12 eV/Å. Atoms tagged 0 stayed where the potentials put them, and those tagged 2 moved as one body. The undoped stacks' and crystalline oxides' values were calculated beforehand in the DFT code, with the same PAW files. A threshold shift is the vacuum step of a blank, which is the same stack with a layer of HfO₂, less this stack's. In trials with Tc alone, no chain of bonds joined the silica to the hafnia in 8 of 11 cells. The shift of such a cell is that of two separate faces with the oxide between them, and not of a bonded gate stack.", "check_against_measurements": "This method missed its check: for six elements, differences between mean shifts were 0.32 V off, where 0.25 was allowed and predicting no change gives 0.44. That supports a large change's direction, and not its size. The other quantities are unchecked. Measured with Sc alone, in other stacks: −0.05 V for a whole film of its oxide, with fixed charge taken out (Adachi et al., ECS Transactions 11(4), 157, 2007). No measured shift was compared for Tc.", "limits": "There is no silicon channel, gate metal or fixed charge, and the layer was put at the interface by hand. The potentials have no explicit long-range electrostatics. PET-MAD's energies favour large dipoles more than r²SCAN's do, so it probably exaggerates differences between layers. The slab's free faces can set its gap. The melt's height is fixed by an assumed volume for each oxide, which the added thickness mostly repeats.", "note": "This is one small glass. Its step scatters from glass to glass by 0.6 to 1.2 V, depending on the layer, so only the mean of many is a prediction. A state's shares are as the DFT code divides it among the atoms, and another division would give other shares.", "zero_of_the_shifts": "The blank only adds HfO₂ to HfO₂, which should shift nothing, yet its vacuum step lies 0.26 ± 0.05 V from that of the stack with no layer, for an unknown cause. So the zero of these shifts is unsure by about that much, and those from the blank were mostly more negative than the measured ones. This layer's mean shift is negative from the blank and positive from the stack with no layer, so the calculation doesn't show which way it moves a threshold.", "threshold_shift_of_all_cells_V": {"mean": -0.241, "standard_error": 0.084, "cells": 105, "mean_from_the_stack_with_no_layer": 0.039}, "r2SCAN": {"vacuum_step_hafnia_less_silica_eV": -3.317, "slab_gap_eV": 0.277, "highest_filled_state_shares": {"Si": 0.04, "O": 0.94, "Hf": 0.0, "Tc": 0.02, "Sc": 0.01}, "lowest_empty_state_shares": {"Si": 0.0, "O": 0.46, "Hf": 0.02, "Tc": 0.49, "Sc": 0.03}, "threshold_shift_V": 1.844, "largest_force_left_eV_per_angstrom": 2.39, "dopants": {"Sc": {"effective_coordination_number": 5.02, "oxygen_bond_angstrom": 2.119, "share_of_its_oxygens_on_Si": 0.33, "share_of_its_oxygens_on_Hf": 0.33}, "Tc": {"effective_coordination_number": 3.97, "oxygen_bond_angstrom": 1.73, "share_of_its_oxygens_on_Si": 0.06, "share_of_its_oxygens_on_Hf": 0.35}}, "Si_O_Si_bridges": 45, "oxygens_on_one_Si": 6, "O_O_bonds": 0}, "structure_from_the_learned_potentials": {"cell_angstrom": [10.5, 10.5, 31.0], "elements": "Si Si O O O O O Si O O Si O O O Si O O O Si O O Si Si O O O O Si O O O O Si O Si O Si O Si O O O O O Si O Si Si Si O O Si Si O O O O O O Si O O O O O Si O Si Si O Si O O O O Hf O Hf Hf Hf O O O O O O Hf Hf Hf O O O Hf Hf Hf O O O O O Hf O O O O Hf Hf O O Hf O Hf O O O Hf Hf O O O Hf Hf O O Hf O Hf Hf O Hf O Hf O O O O O O O O O O O O Tc O Sc O O O O Tc O O Tc Sc Sc O O Tc O O O O O Sc O O O O O O", "tags": "0001110101000000110010010001101100011110110111111000000001011011000101102221221221121121121221121121222211112222121212121211112221221111111122221111111111111111111111111111", "positions_angstrom": [[7.484, 8.54, 6.437], [7.099, 0.85, 6.425], [1.597, 6.34, 6.094], [5.459, 0.424, 12.296], [7.071, 5.413, 12.409], [8.498, 8.774, 11.423], [4.735, 9.194, 9.103], [1.989, 8.754, 11.942], [6.748, 2.186, 5.559], [9.586, 0.905, 11.376], [2.865, 2.581, 6.562], [6.34, 3.605, 7.669], [8.898, 7.745, 6.483], [1.711, 3.65, 6.125], [1.023, 4.974, 6.736], [5.766, 0.5, 7.325], [1.969, 4.556, 12.17], [10.365, 5.372, 13.349], [5.43, 6.338, 6.2], [4.28, 2.982, 5.922], [6.012, 2.867, 11.449], [6.027, 9.98, 8.575], [9.657, 0.68, 8.255], [7.398, 6.488, 15.198], [5.428, 6.012, 7.815], [2.886, 7.628, 8.051], [1.308, 4.886, 8.338], [0.363, 4.709, 11.97], [2.348, 6.166, 10.204], [9.919, 5.189, 6.544], [6.496, 0.47, 9.839], [9.33, 7.688, 13.792], [6.574, 5.019, 8.452], [10.076, 2.051, 9.05], [5.82, 3.424, 6.128], [1.621, 1.869, 10.482], [5.599, 1.325, 10.969], [10.19, 3.305, 11.583], [3.106, 5.029, 11.114], [6.456, 7.503, 5.771], [4.141, 1.324, 10.241], [10.446, 5.654, 10.695], [7.07, 8.876, 7.985], [3.274, 9.388, 12.699], [6.039, 4.561, 11.524], [6.444, 4.901, 9.993], [0.217, 6.913, 13.822], [4.886, 9.605, 13.076], [9.619, 9.808, 10.975], [3.097, 2.569, 8.161], [2.08, 8.963, 5.965], [1.762, 10.338, 6.796], [2.645, 7.499, 6.447], [8.332, 1.097, 7.445], [2.472, 10.2, 8.239], [7.482, 9.965, 5.625], [10.321, 6.966, 8.495], [2.546, 8.633, 10.412], [4.007, 6.961, 5.757], [0.882, 6.026, 9.425], [4.853, 9.954, 14.661], [2.395, 1.121, 6.041], [9.601, 9.951, 9.319], [3.448, 3.797, 10.173], [0.201, 0.15, 7.125], [9.241, 6.435, 7.374], [7.943, 5.784, 8.065], [10.496, 2.028, 10.645], [3.154, 8.936, 8.973], [0.588, 9.488, 11.638], [2.997, 2.332, 9.754], [5.884, 4.93, 5.473], [5.546, 4.201, 23.511], [5.548, 7.702, 23.504], [8.073, 0.708, 23.705], [10.481, 7.708, 21.444], [8.07, 7.706, 23.702], [4.289, 0.701, 25.088], [2.628, 2.268, 20.081], [9.539, 4.204, 25.1], [2.819, 7.698, 23.695], [10.399, 8.618, 17.137], [3.434, 2.783, 18.158], [0.298, 0.714, 23.507], [2.665, 0.854, 16.284], [0.76, 6.757, 15.421], [4.29, 4.2, 25.094], [7.83, 2.293, 20.171], [5.219, 0.697, 21.386], [5.579, 2.454, 25.468], [4.431, 5.11, 19.455], [0.295, 4.202, 23.517], [9.539, 7.705, 25.089], [8.009, 5.983, 20.151], [0.122, 4.254, 21.343], [3.14, 2.447, 25.523], [1.402, 9.528, 21.817], [1.432, 2.463, 21.786], [0.331, 9.456, 25.451], [7.19, 5.961, 17.97], [1.707, 9.452, 23.984], [0.297, 7.7, 23.506], [2.823, 0.705, 23.698], [3.14, 9.45, 25.509], [9.567, 4.67, 19.464], [0.01, 0.695, 21.388], [5.355, 4.359, 21.3], [9.363, 4.936, 16.552], [8.389, 5.96, 25.522], [9.542, 0.706, 25.092], [5.55, 0.712, 23.509], [1.703, 2.452, 23.997], [1.435, 5.855, 21.836], [5.578, 9.453, 25.456], [4.178, 2.655, 21.294], [6.955, 5.954, 23.994], [2.623, 9.428, 20.096], [8.07, 4.205, 23.714], [1.625, 4.196, 19.751], [3.14, 5.954, 25.52], [5.245, 7.737, 21.459], [6.958, 9.456, 23.992], [6.75, 3.973, 15.968], [4.086, 5.993, 21.753], [7.957, 9.424, 20.196], [9.412, 2.598, 21.416], [4.288, 7.699, 25.084], [1.703, 5.949, 23.996], [8.392, 9.455, 25.52], [2.717, 6.043, 20.188], [0.329, 5.956, 25.468], [6.955, 2.456, 23.999], [6.55, 7.658, 19.842], [9.087, 0.627, 19.914], [9.379, 9.437, 21.696], [3.831, 0.616, 19.843], [6.64, 2.374, 21.843], [1.027, 3.128, 16.919], [6.576, 0.64, 19.923], [1.426, 7.682, 20.088], [8.391, 2.454, 25.528], [5.579, 5.953, 25.46], [0.331, 2.451, 25.471], [2.819, 4.201, 23.711], [7.669, 5.318, 16.363], [2.233, 8.745, 15.518], [5.252, 6.814, 18.388], [6.954, 4.159, 20.015], [3.417, 3.387, 15.415], [5.398, 0.482, 17.267], [1.467, 7.485, 12.893], [7.116, 0.618, 17.274], [2.42, 8.968, 17.984], [1.697, 6.328, 17.851], [2.653, 2.523, 16.619], [4.054, 9.489, 16.287], [7.61, 7.44, 12.657], [9.102, 7.716, 19.86], [4.822, 7.798, 16.887], [1.378, 7.928, 16.802], [5.87, 8.354, 12.834], [3.937, 7.714, 19.768], [6.656, 9.42, 21.825], [7.788, 9.68, 17.992], [7.606, 0.639, 15.688], [0.391, 4.785, 17.956], [6.688, 5.998, 21.809], [4.101, 9.424, 21.628], [7.703, 2.114, 18.001], [9.383, 5.906, 21.671], [1.34, 0.692, 19.835], [4.549, 5.27, 11.809]]}, "structure_after_r2SCAN": {"cell_angstrom": [10.5, 10.5, 31.0], "elements": "Si Si O O O O O Si O O Si O O O Si O O O Si O O Si Si O O O O Si O O O O Si O Si O Si O Si O O O O O Si O Si Si Si O O Si Si O O O O O O Si O O O O O Si O Si Si O Si O O O O Hf O Hf Hf Hf O O O O O O Hf Hf Hf O O O Hf Hf Hf O O O O O Hf O O O O Hf Hf O O Hf O Hf O O O Hf Hf O O O Hf Hf O O Hf O Hf Hf O Hf O Hf O O O O O O O O O O O O Tc O Sc O O O O Tc O O Tc Sc Sc O O Tc O O O O O Sc O O O O O O", "tags": "0001110101000000110010010001101100011110110111111000000001011011000101102221221221121121121221121121222211112222121212121211112221221111111122221111111111111111111111111111", "positions_angstrom": [[7.484, 8.54, 6.437], [7.099, 0.85, 6.425], [1.597, 6.34, 6.094], [5.319, 0.465, 12.251], [6.996, 5.372, 12.46], [8.35, 8.844, 11.31], [4.735, 9.194, 9.103], [1.892, 8.721, 11.929], [6.748, 2.186, 5.559], [9.576, 0.883, 11.379], [2.865, 2.581, 6.562], [6.34, 3.605, 7.669], [8.898, 7.745, 6.483], [1.711, 3.65, 6.125], [1.023, 4.974, 6.736], [5.766, 0.5, 7.325], [1.928, 4.551, 12.156], [10.299, 5.31, 13.308], [5.43, 6.338, 6.2], [4.28, 2.982, 5.922], [5.975, 2.868, 11.424], [6.027, 9.98, 8.575], [9.657, 0.68, 8.255], [6.59, 7.384, 14.54], [5.428, 6.012, 7.815], [2.886, 7.628, 8.051], [1.308, 4.886, 8.338], [0.326, 4.671, 11.934], [2.297, 6.206, 10.224], [9.919, 5.189, 6.544], [6.5, 0.47, 9.845], [9.141, 7.621, 13.518], [6.574, 5.019, 8.452], [10.076, 2.051, 9.05], [5.82, 3.424, 6.128], [1.62, 1.836, 10.493], [5.57, 1.343, 10.916], [10.183, 3.25, 11.591], [3.06, 5.042, 11.103], [6.456, 7.503, 5.771], [4.128, 1.338, 10.184], [10.402, 5.597, 10.656], [7.07, 8.876, 7.985], [3.074, 9.464, 12.884], [5.993, 4.55, 11.507], [6.445, 4.938, 10.004], [0.036, 6.886, 13.678], [4.826, 9.548, 12.872], [9.541, 9.809, 10.92], [3.097, 2.569, 8.161], [2.08, 8.963, 5.965], [1.762, 10.338, 6.796], [2.645, 7.499, 6.447], [8.332, 1.097, 7.445], [2.472, 10.2, 8.239], [7.482, 9.965, 5.625], [10.321, 6.966, 8.495], [2.644, 8.693, 10.492], [4.007, 6.961, 5.757], [0.856, 6.012, 9.411], [5.002, 9.706, 14.504], [2.395, 1.121, 6.041], [9.573, 9.942, 9.286], [3.388, 3.812, 10.165], [0.201, 0.15, 7.125], [9.241, 6.435, 7.374], [7.943, 5.784, 8.065], [10.495, 1.993, 10.634], [3.154, 8.936, 8.973], [0.49, 9.394, 11.56], [2.97, 2.341, 9.736], [5.884, 4.93, 5.473], [4.348, 5.064, 22.84], [4.35, 8.565, 22.833], [6.875, 1.571, 23.034], [9.257, 8.57, 20.786], [6.872, 8.569, 23.031], [3.091, 1.564, 24.417], [1.462, 3.116, 19.442], [8.341, 5.067, 24.429], [1.621, 8.561, 23.024], [9.382, 8.631, 16.588], [2.41, 3.372, 17.481], [-0.899, 1.577, 22.836], [1.661, 1.604, 15.288], [0.405, 6.827, 15.322], [3.093, 5.062, 24.423], [6.616, 3.111, 19.453], [4.048, 1.543, 20.736], [4.381, 3.316, 24.797], [3.363, 5.995, 18.815], [-0.903, 5.065, 22.846], [8.341, 8.568, 24.418], [6.89, 6.843, 19.395], [-1.041, 5.133, 20.594], [1.942, 3.31, 24.852], [0.202, 10.432, 21.2], [0.248, 3.309, 21.126], [-0.867, 10.319, 24.78], [5.979, 6.785, 17.207], [0.509, 10.315, 23.313], [-0.901, 8.563, 22.835], [1.625, 1.568, 23.027], [1.942, 10.312, 24.838], [8.583, 5.722, 18.699], [-1.186, 1.58, 20.702], [4.234, 5.23, 20.618], [8.23, 5.595, 15.942], [7.192, 6.823, 24.851], [8.345, 1.569, 24.42], [4.352, 1.575, 22.838], [0.505, 3.315, 23.326], [0.247, 6.682, 21.176], [4.381, 10.316, 24.785], [3.026, 3.538, 20.61], [5.757, 6.817, 23.322], [1.462, 10.292, 19.572], [6.873, 5.068, 23.043], [0.549, 4.987, 19.085], [1.943, 6.818, 24.848], [4.108, 8.569, 20.772], [5.76, 10.319, 23.321], [5.64, 4.882, 15.126], [2.96, 6.838, 21.119], [6.764, 10.281, 19.485], [8.238, 3.486, 20.634], [3.09, 8.562, 24.412], [0.505, 6.812, 23.325], [7.194, 10.318, 24.849], [1.548, 6.892, 19.573], [-0.868, 6.819, 24.797], [5.757, 3.319, 23.328], [5.371, 8.498, 19.093], [7.893, 1.481, 19.206], [8.185, 10.317, 21.003], [2.653, 1.447, 19.25], [5.475, 3.219, 21.155], [0.156, 3.951, 16.2], [5.362, 1.458, 19.244], [0.271, 8.562, 19.544], [7.193, 3.317, 24.856], [4.381, 6.816, 24.789], [-0.867, 3.314, 24.8], [1.622, 5.064, 23.04], [6.608, 6.132, 15.667], [0.911, 9.344, 14.872], [3.98, 7.619, 17.704], [5.863, 5.012, 19.319], [2.547, 4.18, 14.838], [4.175, 1.215, 16.348], [1.373, 7.431, 12.836], [5.892, 1.441, 16.46], [1.117, 9.882, 17.464], [0.962, 7.078, 17.588], [1.716, 3.228, 15.894], [2.997, 10.077, 15.115], [7.437, 7.424, 12.423], [7.927, 8.604, 19.177], [2.91, 8.436, 16.291], [0.559, 8.578, 16.382], [5.58, 8.262, 12.268], [2.776, 8.59, 19.141], [5.49, 10.255, 21.144], [6.598, 10.558, 17.257], [6.562, 1.609, 14.952], [-0.503, 5.742, 17.105], [5.543, 6.878, 21.11], [2.938, 10.262, 21.043], [6.361, 2.92, 17.3], [8.19, 6.751, 20.974], [0.167, 1.544, 19.191], [4.506, 5.266, 11.795]]}, "run_times": ["melt and quench of 2 cells with the learned potential PET-MAD, 64 runs (172 atoms): 2,296 to 7,483 s each on 4 vCPUs (AMD EPYC, Intel Xeon).", "r²SCAN relaxation, 128 runs (172 atoms): 174 to 1,281 s each on 16 vCPUs (AMD EPYC, Intel Xeon).", "HSE06 single point, 4 runs (172 atoms): 741 to 2,002 s each on 16 vCPUs (AMD EPYC, Intel Xeon)."]}